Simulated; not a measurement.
{"formula": "PbAm2O2", "space_group": "I4/mmm", "property": "Bader charges", "method": {"name": "r²SCAN, with Bader's analysis of the density", "program": "our DFT code", "known_error": "In our tests on over 100 crystals, our DFT code's and VASP's mean charges of an element differed by 0.01 e in the median, and by about 0.3 e at most, in perchlorates, where our DFT code's match a calculation with all the electrons."}, "notes": ["A Bader charge is not an oxidation state: in a salt it's usually smaller, and in an alloy it also counts how the atoms share the space.", "Our own script averages the atoms' charges, and gives any maximum of the density on a bond between two like atoms of a non-metal or metalloid to those atoms.", "Electrons between the atoms, as in an electride, count as an atom's unless the density has a maximum there.", "The values leave out spin–orbit coupling.", "The remaining notes are on the crystal's structure and ground state.", "Nearly all the compounds of Am from which the hull is built are copies of like elements' compounds, so a missing competing phase is likelier than usual.", "A partly filled 5f shell has several states in r²SCAN, and a calculation can end in one that is up to 0.1 eV per atom above the lowest, with another gap and another ranking of the magnetic orders. In our tests, r²SCAN's volumes for metals with moments on americium ran from 4 to 15% too large. In our tests against measurement, r²SCAN bound trivalent americium too weakly, by about 0.8 eV for each Am atom, and tetravalent by 0.4. So it can make americium divalent where it really isn't.", "The ground state's moments on americium are the spins alone, without the orbital moments that spin–orbit coupling brings. In trivalent americium, the usual kind, the orbital moment cancels the spin, so americium may really have no moment.", "DFT can miss strong correlation in the 5f bands of americium, so the real states at the Fermi level may be quite different.", "Without a U, r²SCAN can turn an insulating oxide or halide with moments into a metal.", "r²SCAN can give a metal moments that are too large, or that the real one lacks, and can choose the wrong order."], "caution": "The crystal's structure or ground state is in some doubt; see the notes after the results.", "structure": {"cell": {"a": 3.916, "c": 14.128}, "sites": [["Pb", "2a", 0, 0, 0], ["Am", "4e", 0, 0, 0.3348], ["O", "4d", 0, 0.5, 0.25]], "relaxed_in": "r²SCAN", "starting_structure": "a guess, made by putting other elements into another crystal's structure, with its cell estimated from like compounds, by learned potentials and a fit to DFT's volumes"}, "values": {"mean_charges_e": {"Pb": -0.88, "Am": 1.74, "O": -1.3}, "mean_basin_volumes_Å3": {"Pb": 41.9, "Am": 20.9, "O": 12.3}}, "ground_state": {"method": "r²SCAN", "program": "our DFT code", "energy_above_hull_meV_per_atom": 11, "magnetic_order": "ferromagnetic"}, "notes_on_the_results": {"notes": ["The remaining notes are on the crystal's structure and ground state.", "Spin–orbit coupling takes the ground state's density of states at the Fermi level from 0.77 to 1.27 per eV per atom. So large a change may come from a sharp peak, and is then unreliable."]}, "run_times": {"this_property": ["Our DFT code, r²SCAN single point with Bader charges (5 atoms, 800 k-points, spin-polarised): 1.8 min on 4 vCPUs (Intel Xeon)."]}}